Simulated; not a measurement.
{"formula": "LaRh3B2", "space_group": "P6/mmm", "property": "surface energy and work function", "of": {"face": "(1 0 -1 0)", "terminations": ["B, with 2 Rh at 0.79 Å beneath it as cut", "LaRh, with B at 1.59 Å beneath it as cut"]}, "method": {"name": "r²SCAN on a slab", "program": "dft", "known_error": "In our r²SCAN tests, work functions were 0.2 eV too low on average and up to 0.7 (37 faces of 16 crystals), and five elements' mean surface energies within 21% of measurement; compounds' are untested."}, "notes": ["The surface stress is rough: in our test on one face of a metal, it went from 0.8 to 1.9 N/m with the mesh and the thickness.", "The cut breaks 23.3 La–Rh (3.16 Å), 17.5 La–B (3.17 Å), 11.6 Rh–B (2.23 Å) and 11.6 Rh–Rh (2.75 Å) bonds per nm², for the two new faces together.", "The slab's two sides differ, so its energy and stress are their means, and any pair of numbers is in the order of the terminations.", "The slab is bare and stoichiometric. A learned potential (PET-OMat) chose its cut and starting positions, from which r²SCAN relaxed it, with its middle held. A reconstruction may have been missed, and no other thickness was tried."], "values": {"mean_surface_energy_J_per_m2": 1.99, "work_function_eV": [5.21, 3.85], "mean_tensile_surface_stress_averaged_over_directions_N_per_m": 1.7, "outer_atoms_move_out_from_slab_middle_A": [{"B": -0.45}, {"La": -0.13, "Rh": -0.04}]}, "structure": {"cell": {"a": 5.496, "c": 3.128}, "sites": [["La", "1a", 0, 0, 0], ["Rh", "3g", 0.5, 0, 0.5], ["B", "2c", "1/3", "2/3", 0]], "relaxed_in": "r²SCAN", "starting_structure": "a measured one from the Crystallography Open Database", "slab": {"atoms": 18, "thickness_A": 14.3, "surface_cell": {"a": 3.13, "b": 5.5, "gamma": 90.0}}}, "ground_state": {"method": "r²SCAN", "program": "dft", "energy_above_hull_meV_per_atom": 20, "magnetic_order": "none"}, "notes_on_the_results": {"notes": ["Another cut of this face gives 2.01 J/m²."]}, "run_times": {"this_property": ["The learned potential PET-OMat, first guess at the structure, which DFT may not use (6 atoms): 12 s on 4 vCPUs (Intel Xeon).", "The learned potential PET-OMat, screening and relaxations of candidate slabs, 3 runs (at most 112 atoms): from 41 s (1 face) to 3.3 min (11 faces) on 16 vCPUs (AMD EPYC), summing to 4.9 min.", "r²SCAN relaxation in a fixed cell, 5 runs (cell with vacuum): from 27 s (18 atoms, 84 k-points, 5 steps) to 2.9 min (60 atoms, 24 k-points, 6 steps) on 16 vCPUs (AMD EPYC), summing to 6.9 min.", "r²SCAN single point, 7 runs: from 15 s (12 atoms, 1,260 k-points) to 2.0 min (60 atoms, 54 k-points, cell with vacuum) on 16 vCPUs (AMD EPYC), summing to 7.4 min.", "r²SCAN single point, 3 runs: from 29 s (6 atoms, 2,500 k-points) to 82 s (12 atoms, 1,260 k-points) on 4 vCPUs (AMD EPYC), summing to 2.6 min.", "Together these used 5.3 vCPU-hours.", "These runs were for 5 cuts of its faces together."]}}